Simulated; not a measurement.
{"formula": "BiTiBO5", "space_group": "C2/c", "property": "refractive index and optical absorption", "method": {"name": "r²SCAN by independent particles, moved to HSE06's gap, without excitons, local fields, phonons or spin–orbit coupling", "program": "dft", "known_error": "In our tests on 54 crystals with direct gaps over 1.2 eV, it missed the refractive index measured below the gap by 3% on average, while Abbe numbers were about a quarter too high, and absorption near the edge was often only half the measured."}, "notes": ["If p, d or f levels of Bi form a band edge, spin–orbit coupling mixes them, which can brighten a weak or forbidden transition, though not one that parity forbids, and can shrink the spread between polarisations.", "The onsets share the error of HSE06's gap. In our tests on 25 oxides of early transition metals to which it gave 2 to 4 eV, HSE06 missed the measured gap, mostly an edge of absorption, by 0.4 eV on average, and was usually too wide."], "caution": "Some of these results are doubtful; see the notes after them.", "values": {"refractive_index_at_long_wavelengths": 2.36, "electronic_permittivity": 5.58, "refractive_index_at_589_nm": 2.47, "refractive_index_at_589_nm_by_polarisation": {"at 3° from a": 2.43, "along b": 2.49, "nearly perpendicular to the ab plane": 2.49}, "birefringence_at_long_wavelengths": 0.062, "birefringence_at_589_nm": 0.065, "abbe_number": 16, "onset_of_direct_absorption_at_1_per_μm_eV": 3.54, "onset_above_band_gap_eV": 0.31, "onset_of_direct_absorption_at_10_per_μm_eV": 3.84, "direct_absorption_at_589_nm_per_μm": 0, "efficiency_of_an_ideal_solar_cell_0.5_μm_thick_by_direct_absorption_percent": 1.0}, "structure": {"cell": {"a": 6.373, "b": 8.538, "c": 6.892, "beta": 112.89}, "sites": [["Bi", "4e", 0, 0.3402, 0.25], ["Ti", "4a", 0, 0, 0], ["B", "4e", 0, 0.6821, 0.25], ["O", "4e", 0, 0.0747, 0.25], ["O", "8f", 0.0947, 0.2174, 0.6239], ["O", "8f", 0.1766, 0.4235, 0.903]], "relaxed_in": "r²SCAN", "starting_structure": "a calculated one from the Alexandria database"}, "ground_state": {"method": "r²SCAN", "program": "dft", "energy_above_hull_meV_per_atom": 92, "magnetic_order": "none"}, "notes_on_the_results": {"notes": ["Every transition is moved up by 0.93 eV, which makes the least direct gap 3.31 eV, as in HSE06. The band gap in HSE06 is 3.23 eV, and without phonons nothing is absorbed between the two.", "The transition across r²SCAN's least direct gap, at Γ, is forbidden or nearly so: its Kane energy 2|p|²/m is under 0.01 eV. The first transition at that point whose mean Kane energy is 1 eV or more lies 1.35 eV higher.", "Some polarisation reaches 1 per μm at 3.52 eV, and at 3.61 eV all of them do, a spread of 0.09 eV. The first polarisation lies at 35° from a and the last at 19° from c, 83° apart.", "Up to 10 eV, the mean ε₂, smoothed by 0.1 eV, has peaks of 6.5 at 5.4 eV, 7.5 at 7.4 eV and 6.1 at 8.7 eV.", "Spin–orbit coupling, which is left out, narrows the least direct gap by 0.19 eV, and may move the onsets by as much.", "The remaining notes are on the crystal's structure and ground state.", "Without spin–orbit coupling, a wide gap in r²SCAN of an oxide of Bi is typically within about 10% of the measured edge of absorption."]}, "run_times": {"this_property": ["HSE06 single point with band energies (16 atoms, 63 k-points, bands at 5 k-points): 20 s on 16 vCPUs (AMD EPYC).", "r²SCAN single point with independent-particle optics (16 atoms, 96 k-points, 48-point k-mesh for the optics, 112 bands, k·p interpolation between the k-points): 49 s on 4 vCPUs (AMD EPYC).", "r²SCAN single point with independent-particle optics (16 atoms, 96 k-points, 1 k-point for the optics, 32 empty bands): 17 s on 4 vCPUs (AMD EPYC).", "Together these used 9.7 vCPU-minutes."]}}